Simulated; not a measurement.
{"formula": "BaSrNb2O6", "space_group": "P4/mmm", "property": "electric field gradients and quadrupole couplings", "method": {"name": "r²SCAN", "program": "dft", "known_error": "In our tests on 74 crystals, 83 quadrupole couplings of various elements lay typically 10% from the measured ones, and within 25% four times in five, though small ones can be far off."}, "notes": ["The gradients are for atoms at rest. Vzz is the tensor's principal value of largest size. A coupling is the size of eQVzz/h, for the isotope's tabulated quadrupole moment Q (Stone, IAEA, INDC(NDS)-0833, 2021). A site's number counts its element's sites in the structure's order."], "caution": "Some of these results are doubtful; see the notes after them.", "values": {"sites": {"Ba": {"Vzz_1e21_V_per_m2": 0.61, "asymmetry": 0.0, "isotope": "137Ba", "quadrupole_coupling_size_MHz": 3.5, "highest_NQR_line_MHz": 1.75}, "Sr": {"Vzz_1e21_V_per_m2": -0.3, "asymmetry": 0.0, "isotope": "87Sr", "quadrupole_coupling_size_MHz": 2.18, "highest_NQR_line_MHz": 0.364}, "Nb": {"Vzz_1e21_V_per_m2": -0.37, "asymmetry": 0.0, "Vzz_axis": "along c (towards a neighbouring O)", "isotope": "93Nb", "quadrupole_coupling_size_MHz": 2.9, "highest_NQR_line_MHz": 0.483}, "O1": {"Vzz_1e21_V_per_m2": 0.46, "asymmetry": 0.0, "isotope": "17O", "quadrupole_coupling_size_MHz": 0.283, "highest_NQR_line_MHz": 0.085}, "O2": {"Vzz_1e21_V_per_m2": -0.12, "asymmetry": 0.0, "isotope": "17O", "quadrupole_coupling_size_MHz": 0.076, "highest_NQR_line_MHz": 0.023}, "O3": {"Vzz_1e21_V_per_m2": 0.19, "asymmetry": 0.35, "isotope": "17O", "quadrupole_coupling_size_MHz": 0.118, "highest_NQR_line_MHz": 0.035}}}, "structure": {"cell": {"a": 4.07, "c": 8.127}, "sites": [["Ba", "1a", 0, 0, 0], ["Sr", "1b", 0, 0, 0.5], ["Nb", "2h", 0.5, 0.5, 0.2535], ["O", "1c", 0.5, 0.5, 0], ["O", "1d", 0.5, 0.5, 0.5], ["O", "4i", 0, 0.5, 0.2569]], "relaxed_in": "r²SCAN", "starting_structure": "a calculated one, made by putting other elements into a structure from the Materials Project or the Crystallography Open Database and relaxing it with the learned potential PET-OMat"}, "ground_state": {"method": "r²SCAN", "program": "dft", "energy_above_hull_meV_per_atom": 1, "magnetic_order": "none"}, "notes_on_the_results": {"notes": ["At Nb, a coarser mesh of k-points changes the gradient by 19%.", "By Löwdin's projections, Nb's d orbitals hold 3.39 electrons, and dxy + dx²−y² − (dxz + dyz)/2 − dz² is +0.01, with z along the axis of Vzz. These counts move charge from anions to cations, so they compare only between sites with like neighbours, and to about 0.03 electron. A positive imbalance makes Vzz more positive, but uneven p orbitals, which aren't counted, often outweigh it.", "At Ba, Sr, O1, O2 and O3, a coarser mesh of k-points may change the gradient by up to a quarter, or by 0.04 × 10²¹ V/m² where it is small."]}, "run_times": {"this_property": ["r²SCAN single point with electric field gradients (10 atoms, 2,744 k-points): 19 s on 16 vCPUs (AMD EPYC).", "r²SCAN single point with electric field gradients (10 atoms, 1,352 k-points): 20 s on 4 vCPUs (AMD EPYC).", "r²SCAN single point (10 atoms, 648 k-points): 20 s on 4 vCPUs (AMD EPYC).", "Together these used 7.7 vCPU-minutes."]}}